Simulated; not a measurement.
{"formula": "LuScO3", "space_group": "P6_3/mmc", "property": "Seebeck coefficient against doping and temperature", "of": {"carriers": "holes"}, "method": {"name": "Boltzmann equation at a constant relaxation time, on r²SCAN's bands with spin–orbit coupling", "program": "The DFT code and BoltzTraP2 26.3.1", "known_error": "In our only tests with gaps over 1 eV in r²SCAN, on three oxides and TiCoSb, whose gaps reach 2.2 eV, it fell short of all 14 measured coefficients, typically by a third. Our checks add no k-points between the lines that a note describes, so a value can occasionally be off by several times what they show, above all where many bands cross near an edge, as in a supercell."}, "notes": ["r²SCAN puts lutetium's filled 4f level too high, which may make the holes too heavy. In our tests on 66 wide-gap oxides of Lu, their conductivity mass in r²SCAN was typically 1.5 times that on HSE06's bands, and in 20 it was over twice that.", "Each mass is that of one parabolic band with as many holes and the same conductivity or Seebeck coefficient.", "The values without an axis are for grains of all orientations side by side.", "While one sign of carrier conducts, the coefficient depends on how the relaxation time changes with energy, and not on its length. The second set of values has scattering in proportion to the density of states, which in doped crystals missed measurements by more, nearly always falling short, and sometimes had the wrong sign.", "Doping only moves the Fermi level in the static crystal's bands, which is crude at 10²¹ per cm³. Phonon drag and polarons are left out, and whether the crystal can be so doped or so heated isn't calculated.", "The remaining notes are on the crystal's structure and ground state.", "The gap in r²SCAN is typically 20 to 30% too narrow, by our tests."], "caution": "Some of these results are doubtful; see the notes after them.", "values": {"net_doping_per_cm3": [1e+18, 1e+19, 1e+20, 1e+21], "seebeck_coefficient_microvolt_per_K": {"300 K": [579, 384, 213, 112], "600 K": [745, 547, 354, 188], "900 K": [822, 623, 426, 239]}, "seebeck_coefficient_with_scattering_by_density_of_states_microvolt_per_K": {"300 K": [481, 284, 105, 19], "600 K": [612, 414, 222, 67], "900 K": [698, 500, 304, 126]}, "seebeck_coefficient_by_axis_microvolt_per_K": {"a": {"300 K": [587, 392, 220, 112], "600 K": [747, 549, 356, 186], "900 K": [822, 624, 427, 239]}, "c": {"300 K": [573, 378, 208, 111], "600 K": [743, 545, 353, 189], "900 K": [821, 623, 426, 239]}}, "conductivity_over_relaxation_time_1e18_per_ohm_m_s": {"300 K": [0.017, 0.17, 1.5, 11], "600 K": [0.011, 0.11, 1.1, 9.0], "900 K": [0.0077, 0.077, 0.76, 6.9]}, "conductivity_over_relaxation_time_by_axis_1e18_per_ohm_m_s": {"a": {"300 K": [0.011, 0.11, 0.99, 7.8], "600 K": [0.0073, 0.073, 0.71, 6.1], "900 K": [0.0052, 0.052, 0.51, 4.7]}, "c": {"300 K": [0.029, 0.28, 2.5, 18], "600 K": [0.018, 0.18, 1.7, 15], "900 K": [0.013, 0.13, 1.3, 11]}}, "fermi_level_below_the_valence_band_top_eV": {"300 K": [-0.1, -0.04, 0.03, 0.13], "600 K": [-0.3, -0.18, -0.06, 0.08], "900 K": [-0.53, -0.35, -0.17, 0.02]}, "conductivity_mass_in_electron_masses": {"300 K": [1.7, 1.7, 1.9, 2.5], "600 K": [2.6, 2.6, 2.7, 3.1], "900 K": [3.7, 3.7, 3.7, 4.1]}, "seebeck_mass_in_electron_masses": {"300 K": [1.9, 2.0, 2.3, 4.1], "600 K": [3.5, 3.5, 3.6, 4.3], "900 K": [4.2, 4.2, 4.3, 4.5]}, "highest_power_factor_over_relaxation_time_1e10_W_per_m_K2_s": {"300 K": 14, "600 K": 32, "900 K": 40}, "doping_at_that_power_factor_per_cm3": {"300 K": 1e+21, "600 K": 1e+21, "900 K": 1e+21}, "seebeck_coefficient_at_that_power_factor_microvolt_per_K": {"300 K": 112, "600 K": 188, "900 K": 239}, "gap_of_these_bands_eV": 3.36}, "structure": {"cell": {"a": 3.508, "c": 12.288}, "sites": [["Lu", "2a", 0, 0, 0], ["Sc", "2c", "1/3", "2/3", 0.25], ["O", "2b", 0, 0, 0.25], ["O", "4f", "1/3", "2/3", 0.0816]], "relaxed_in": "r²SCAN", "starting_structure": "a calculated one from the Alexandria database"}, "ground_state": {"method": "r²SCAN", "program": "dft", "energy_above_hull_meV_per_atom": 59, "magnetic_order": "none"}, "notes_on_the_results": {"notes": ["The bands have a gap of 3.36 eV, against a gap of 3.46 eV without spin–orbit coupling.", "The sums count the calculated bands' states within 1.2 eV of the band edges, with BoltzTraP2's limit on the Fermi function's argument (fd._FD_XMAX) set to 60. For the second set, our script finds the mean squared velocity at each energy in bins of 0.005 meV, on up to eight randomly shifted k-meshes.", "BoltzTraP2 interpolated the bands from 196 k-points that symmetry leaves distinct, and misses further points near the edges by about 1 meV. The crystal's lattice planes lie up to 12.3 Å apart, so each k-point near a band edge was put on a line of 12 across the zone, at right angles to those planes. As a check, the sums were repeated with lines of half as many, and with a Fourier series that is smoother from one line to the next, each time with other random shifts. That changes the given tables of Seebeck coefficients and conductivities by 4% or less, with a coefficient's size taken as at least 86 μV/K and at most 500.", "The highest power factor is sought among the dopings of 10¹⁷ to 10²¹ per cm³ that give the coefficient the carriers' own sign, and leave the Fermi level within 0.5 eV of the gap. At 300, 600 and 900 K it is still rising at one of those limits.", "The remaining notes are on the crystal's structure and ground state.", "Another structure of this formula, one from the Materials Project in space group Pnma, lies 16 meV per atom below the crystal."]}, "run_times": {"this_property": ["r²SCAN+SOC single point with band energies, 2 runs (10 atoms, 98 k-points): 7 s (bands at 70 k-points) and 11 s (bands at 32 k-points) on 16 vCPUs (AMD EPYC).", "r²SCAN+SOC single point with band energies (10 atoms, 98 k-points, bands at 7 k-points): 10 s on 4 vCPUs (Intel Xeon).", "r²SCAN+SOC single point with band energies (10 atoms, 98 k-points, bands at 129 k-points): 2.0 min on 4 vCPUs (Intel Xeon).", "BoltzTraP2, band interpolation and Boltzmann transport, 3 runs (10 atoms, 11 bands): from 16 s (196 irreducible k-points) to 22 s (124 irreducible k-points) on 4 vCPUs (AMD EPYC), summing to 57 s.", "Together these used 17 vCPU-minutes."]}}